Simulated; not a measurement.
{"formula": "Ca2Pt6B", "space_group": "Fm-3m", "property": "electric field gradients and quadrupole couplings", "method": {"name": "r²SCAN", "program": "dft", "known_error": "These runs use's own PAW data, which differ from the ground state's."}, "notes": ["The gradients are for atoms at rest. Vzz is the tensor's principal value of largest size.", "Spin–orbit coupling is left out, which can move the gradients at and beside Pt. In our tests it moved some heavy elements' by next to nothing, and Bi's in Bi₂Se₃ by over half.", "We haven't compared a gradient at Pt with measurement, so the known error doesn't cover it."], "values": {"sites": {"Ca": {"Vzz_1e21_V_per_m2": 0.0}, "Pt": {"Vzz_1e21_V_per_m2": -9.41, "asymmetry": 0.0, "Vzz_axis": "along ⟨100⟩ (towards a neighbouring B)"}, "B": {"Vzz_1e21_V_per_m2": 0.0}}}, "structure": {"cell": {"a": 8.307}, "sites": [["Ca", "8c", 0.25, 0.25, 0.25], ["Pt", "24e", 0.2573, 0, 0], ["B", "4a", 0, 0, 0]], "relaxed_in": "r²SCAN", "starting_structure": "a calculated one from the Alexandria database"}, "ground_state": {"method": "r²SCAN", "program": "dft", "energy_above_hull_meV_per_atom": 22, "magnetic_order": "none"}, "notes_on_the_results": {"notes": ["Among the atoms of Pt, Vzz lies along 3 different directions.", "By Löwdin's projections in the DFT code, Pt's d orbitals hold 9.02 electrons, and dxy + dx²−y² − (dxz + dyz)/2 − dz² is +0.26, with z along the axis of Vzz. These counts move charge from anions to cations, so they compare only between sites with like neighbours, and to about 0.03 electron. A positive imbalance makes Vzz more positive, but uneven p orbitals, which aren't counted, often outweigh it.", "The gradient at Pt is what is left of large parts that cancel."]}, "run_times": {"this_property": ["r²SCAN single point with electric field gradients (9 atoms, 14×14×14 k-mesh): 37 s on 4 vCPUs (Intel Xeon).", "r²SCAN single point with electric field gradients on a coarser k-mesh as a check (9 atoms, 11×11×11 k-mesh): 17 s on 4 vCPUs (Intel Xeon).", "r²SCAN single point (9 atoms, 9×9×9 k-mesh): 12 s on 4 vCPUs (AMD EPYC).", "Together these used 4.4 vCPU-minutes."]}}